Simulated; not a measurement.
{"formula": "CsNaCeBr6", "space_group": "P-31c", "property": "Bader charges", "method": {"name": "r²SCAN+rVV10, with Bader's analysis of the density", "program": "our DFT code", "known_error": "In our tests on over 100 crystals, our DFT code's and VASP's mean charges of an element differed by 0.01 e in the median, and by about 0.3 e at most, in perchlorates, where our DFT code's match a calculation with all the electrons."}, "notes": ["A Bader charge is not an oxidation state: in a salt it's usually smaller, and in an alloy it also counts how the atoms share the space.", "Our own script averages the atoms' charges, and gives any maximum of the density on a bond between two like atoms of a non-metal or metalloid to those atoms.", "The remaining notes are on the crystal's structure and ground state.", "r²SCAN leaves the 4f electron of trivalent Ce at the Fermi level, which can make an insulator a metal. A partly filled 4f shell has several states in r²SCAN, and a calculation can end in one that is up to 0.1 eV per atom above the lowest.", "The gap of a halide in r²SCAN+rVV10 is typically 25 to 35% too narrow, by our tests."], "caution": "The crystal's structure or ground state is in some doubt; see the notes after the results.", "structure": {"cell": {"a": 7.426, "c": 15.427}, "sites": [["Cs", "2b", 0, 0, 0], ["Na", "2c", "1/3", "2/3", 0.25], ["Ce", "2d", "2/3", "1/3", 0.25], ["Br", "12i", 0.014, 0.3808, 0.6439]], "relaxed_in": "r²SCAN+rVV10", "starting_structure": "a calculated one from the Alexandria database"}, "values": {"mean_charges_e": {"Cs": 0.88, "Na": 0.87, "Ce": 2.07, "Br": -0.64}, "mean_basin_volumes_Å3": {"Cs": 40.2, "Na": 9.4, "Ce": 18.8, "Br": 43.9}}, "ground_state": {"method": "r²SCAN+rVV10", "program": "our DFT code", "energy_above_hull_meV_per_atom": 52, "magnetic_order": "none"}, "notes_on_the_results": {"notes": ["The basins leave out 10% of the cell, where the density is under 0.001 electrons per bohr³.", "The remaining notes are on the crystal's structure and ground state.", "Its Ce comes out tetravalent, with no moment, which is doubtful in a compound without N, O, F or Cl: in our tests Ce was trivalent in all 30 such compounds that had a gap and a measured structure, though most of their formulas ask for that. So the real crystal, if it exists, may have moments on Ce, and then a narrower gap or none, whatever the method's usual error."]}, "run_times": {"this_property": ["Our DFT code, r²SCAN+rVV10 single point with Bader charges (18 atoms, 75 k-points): 49 s on 16 vCPUs (Intel Xeon)."]}}